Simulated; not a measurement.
{"formula": "ScCoSn3", "space_group": "Cmmm", "property": "optical response and colour of a metal", "method": {"name": "r²SCAN", "program": "dft", "known_error": "In our tests on 21 metals, its reflectance near 633 nm missed the measured one by 4 percentage points in the median, but by 19 to 28 in copper, TiN and AuAl₂, and in an earlier test by 38 in VN."}, "notes": ["The spectrum is that of independent particles, without local fields or spin–orbit coupling. The free electrons' damping isn't calculated, but taken as 0.1 eV. The transitions between bands are smeared by 0.1 eV, and their lifetimes, which would smooth peaks and dips, are left out.", "A reflectance is a flat surface's at normal incidence, and the colour is that of its mirror reflection in daylight. They and ε are means over polarisations. The film is free-standing and has that mean ε, and the sunlight is AM1.5G. The sphere is far smaller than the wavelength, and a value for a range is a mean over photon energy.", "The lowest plasmon is taken as the first energy at which ε₁ rises through zero with an ε₂ under 2, or under 5 if that zero is sharp. The strongest peak of energy loss can lie far higher. Over 8 eV ε₁ often grazes zero, so the plasmon can be many eV wide, and another zero could have counted. Its energy hasn't been tested against measurement.", "The remaining notes are on the crystal's structure and ground state.", "r²SCAN puts the magnetic metals Cr, Fe and Co too low in energy beside many of their compounds, so one that has been made can seem unstable, most of all where that element is among its competing phases. r²SCAN puts grey tin, the reference for Sn, about 0.1 eV per atom too far below white tin, the metal (against the real difference in Mehl et al., arXiv:2010.07168). So a metal's formation energy can be about 0.1 eV too high for each Sn atom, as our fit to measured intermetallics also finds, with a wide scatter. That changes its energy above the hull only where elemental Sn is a competing phase."], "structure": {"cell": {"a": 4.353, "b": 23.763, "c": 4.279}, "sites": [["Sc", "4i", 0, 0.1626, 0], ["Co", "4j", 0, 0.387, 0.5], ["Sn", "4i", 0, 0.4396, 0], ["Sn", "4j", 0, 0.0613, 0.5], ["Sn", "4j", 0, 0.2872, 0.5]], "relaxed_in": "r²SCAN", "starting_structure": "a guess, made by putting other elements into a known structure and scaling its cell"}, "values": {"unscreened_plasma_energy_of_free_electrons_eV": 3.35, "least_unscreened_plasma_energy_over_polarisations_eV": 2.03, "polarisation_of_plasmon_and_onset": "along c", "lowest_plasmon_eV": 14.34, "interband_onset_eV": null, "reflectance_percent": {"450 nm": 52, "550 nm": 50, "633 nm": 53, "650 nm": 53}, "permittivity_at_633_nm": {"ε1": 6.1, "ε2": 23}, "interband_ε2": {"0.5 eV": 22, "0.75 eV": 12, "1 eV": 13, "1.25 eV": 18, "1.5 eV": 23, "2 eV": 23, "3 eV": 17, "5 eV": 9.3}, "colour_CIELAB": {"L*": 77, "a*": 3, "b*": -1, "C*": 3}, "sunlight_absorbed_by_an_opaque_piece_percent": 48, "daylight_through_a_10_nm_film_percent": 21, "width_of_hyperbolic_range_eV": 0.0, "absorption_of_a_small_sphere_in_water_um2_per_um3": {"400 to 700 nm": 12, "700 to 1350 nm": 4.1}, "mean_interband_ε2_from_800_to_2500_nm": 16}, "ground_state": {"method": "r²SCAN", "program": "dft", "energy_above_hull_meV_per_atom": 142, "magnetic_order": "none"}, "notes_on_the_results": {"notes": ["The free electrons' plasma energy is 3.35 eV (3.7 along a, 2.0 along b and 4.0 along c). The plasmon is given for light polarised along c, where the crystal conducts best. That polarisation's ε₁ first rises through zero at 0.92 eV, but with an ε₂ of 9.1 that is too damped to count as a plasmon. The lowest zero that is sharp, or has little loss, is the plasmon at 14.34 eV.", "Up to 8 eV, the mean ε₂ of the transitions between bands has a local peak of 27 at 1.7 eV. For light polarised along c, the ε₂ of the transitions between bands is already over 1 at 0.3 eV, the lowest energy that is looked at, so no onset is given. A clear window, in which it stays under 1 just above the plasmon, is looked for only where the plasmon lies under 5 eV.", "At 633 nm, depending on the polarisation, it reflects 51% along a, 55% along b and 52% along c, a contrast of 4 points.", "Between 0.5 and 5 eV, a small sphere of it in water absorbs with its most prominent peak at 0.88 eV, where its cross-section for each volume is 5.9 μm² per μm³ and ε is −2.5 + 9.4i for the polarisation that absorbs most. By 5 eV that cross-section has risen further, to 52. The sphere's plasmon needs ε₁ near −3.5 and a small ε₂.", "From 3.50 eV to 3.91 eV, ε₁ is negative for one polarisation and positive for another, and that is the widest of several such stretches. But to count as hyperbolic it has to be larger in size than ε₂ in both, and no such range is 0.05 eV wide. Within that stretch it comes nearest at 3.73 eV, where ε is 1.1 + 18i along a, −2.7 + 19i along b and 2.4 + 17i along c."]}, "run_times": {"this_property": ["r²SCAN single point with independent-particle optics (10 atoms, 288 k-points, 144-point k-mesh for the optics, 155 bands, k·p interpolation between the k-points): 2.4 min on 4 vCPUs (AMD EPYC)."]}}